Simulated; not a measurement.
{"formula": "BaCu2BiSb", "space_group": "P4/nmm", "property": "Mössbauer parameters", "of": {"nucleus": "121Sb"}, "method": {"name": "r²SCAN+rVV10", "program": "dft", "known_error": "In our tests its isomer shifts missed 16 measured ones by 0.5 mm/s on average, and its quadrupole couplings missed 83 measured ones of various elements, three of them Sb's, by 10% in the median."}, "notes": ["The parameters are for atoms at rest. Velocities are for the γ ray of 37.13 keV. The coupling is eQVzz, for the ground level's tabulated quadrupole moment Q of −543 mb (Stone, IAEA, INDC(NDS)-0833, 2021).", "The isomer shift is against InSb, from the density at the nucleus by a straight line that is fitted to the measured shifts of 16 sites. In our tests that line put InSb itself at +0.47 mm/s, and not at zero. How well it ranks similar crystals hasn't been tested.", "Spin–orbit coupling is left out, which can move the gradients at and beside Bi and Sb. In our tests it moved some heavy elements' by next to nothing, and Bi's in Bi₂Se₃ by over half."], "caution": "Some of these results are doubtful; see the notes after them.", "values": {"sites": {"Sb": {"isomer_shift_mm_per_s": 1.55, "quadrupole_coupling_mm_per_s": -0.7, "Vzz_1e21_V_per_m2": 1.6, "asymmetry": 0.0, "Vzz_axis": "along c (towards a neighbouring Cu)"}}}, "structure": {"origin_choice": 2, "cell": {"a": 4.722, "c": 10.839}, "sites": [["Ba", "2c", 0.25, 0.25, 0.2316], ["Cu", "2a", 0.75, 0.25, 0], ["Cu", "2c", 0.25, 0.25, 0.6391], ["Bi", "2b", 0.75, 0.25, 0.5], ["Sb", "2c", 0.25, 0.25, 0.8776]], "relaxed_in": "r²SCAN+rVV10", "starting_structure": "a calculated one from the Open Quantum Materials Database"}, "ground_state": {"method": "r²SCAN+rVV10", "program": "dft", "energy_above_hull_meV_per_atom": 23, "magnetic_order": "none"}, "notes_on_the_results": {"notes": ["At Sb, a coarser mesh of k-points changes the quadrupole coupling by 0.08 mm/s.", "By Löwdin's projections, Sb's valence shell holds 1.57 s and 3.99 p electrons, of which the p orbital along the axis of Vzz holds 1.33 electrons, and the two across it 1.33 each on average. These counts move charge from anions to cations, so they compare only between sites with like neighbours, and to about 0.03 electron. In our tests an imbalance of under 0.2 electron followed the gradient poorly. In a few test crystals an s electron was worth about −19 mm/s of shift, and a p electron +1.", "The remaining notes are on the crystal's structure and ground state.", "The crystal's relaxation began in space group P2_1/m with 10 atoms in the primitive cell, and ended within 0.03 Å of the higher symmetry of space group P4/nmm."]}, "run_times": {"this_property": ["r²SCAN+rVV10 single point with electric field gradients, 2 runs (10 atoms): 39 s (756 k-points) and 78 s (1,620 k-points) on 16 vCPUs (Intel Xeon).", "r²SCAN+rVV10 single point (10 atoms, 384 k-points): 28 s on 16 vCPUs (Intel Xeon).", "Together these used 39 vCPU-minutes."]}}